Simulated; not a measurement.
{"formula": "Cs2Pu2O7", "space_group": "C2/m", "property": "relaxed structure and formation energy", "method": {"name": "r²SCAN+U (U = 1 eV on Pu)", "program": "dft", "known_error": "On 18 oxides and halides of Np and Pu in our tests, each left out of the fit of its elements' energies, it missed measured formation enthalpies by 0.04 eV per atom on average, but, partly against estimated enthalpies, it put some halides 0.05 to 0.27 too low."}, "notes": ["A learned potential took the relaxation's first steps, and DFT finished it. No distortion of lower symmetry was looked for, except any that an order of spins or orbitals brings, so the crystal may be unstable against one.", "The values with spin–orbit coupling rest on a further run, with no atom moved and the spins started along c. All the others leave it out.", "The hull is built from a list of measured and predicted phases of these elements, in the same method. Most of those were relaxed by a learned potential and then loosely by DFT, which in a few left the potential's cell as it was.", "The energies of the metals with a U, and of O₂, F₂ and Cl₂, each have a shift that is fitted to measured formation enthalpies.", "The density takes Pu's mass number as 244.", "A label such as O1 counts that element's sites, in the structure's order.", "The formation energy is relative to bcc Cs, Pu's fitted energy and O₂'s fitted energy.", "Our list of phases has no other structure of this formula, so none was compared.", "The moments on plutonium are the spins alone, without the orbital moment, which opposes the spin and is usually as large or larger. The real moments on plutonium, and their order, may be quite different, or they may vanish.", "Plutonium has no stable isotope, so this crystal is radioactive.", "Its gap is called direct or indirect in the zone of the magnetic cell, which is twice as large as the crystal's primitive cell and folds its bands.", "The formation energy isn't corrected for spin–orbit coupling.", "In our tests on NpO₂ and PuO₂, the gap in r²SCAN+U was 0.9 to 1.4 eV too narrow (against the measured gaps in McCleskey et al., J. Appl. Phys. 113, 013515, 2013).", "With spin–orbit coupling a gap in r²SCAN+U is usually too narrow, so it needn't be nearer the real one than the gap without.", "r²SCAN+U can choose the wrong magnetic order, or give one to a crystal that really has none."], "caution": "Some of these results are doubtful; see the notes after them.", "structure": {"cell": {"a": 14.324, "b": 4.4, "c": 7.353, "beta": 114.25}, "sites": [["Cs", "4i", 0.4057, 0, 0.6135], ["Pu", "4i", 0.1505, 0, 0.992], ["O", "2a", 0, 0, 0], ["O", "4i", 0.0926, 0, 0.7221], ["O", "4i", 0.2059, 0, 0.2615], ["O", "4i", 0.3127, 0, 0.0033]], "relaxed_in": "r²SCAN+U (U = 1 eV on Pu)", "before_relaxation": {"source": "a guess, made by putting other elements into another crystal's structure, and relaxing or resizing it with learned potentials", "space_group": "C2/m", "cell": {"a": 14.193, "b": 4.359, "c": 7.623, "beta": 113.08}, "sites": [["Cs", "4i", 0.4008, 0, 0.6018], ["Pu", "4i", 0.1495, 0, 0.9925], ["O", "2a", 0, 0, 0], ["O", "4i", 0.0929, 0, 0.7308], ["O", "4i", 0.2031, 0, 0.2541], ["O", "4i", 0.3129, 0, 0.0026]]}}, "values": {"formation_energy_eV_per_atom": -2.562, "energy_above_hull_meV_per_atom": 0, "band_gap_eV": 1.35, "gap_is_direct": false, "least_direct_gap_eV": 1.45, "density_g_per_cm3": 6.81, "volume_Å3_per_atom": 19.21, "magnetic_order": "antiferromagnetic", "kind_of_order_is_decided_in_this_method": true, "net_moment_μB_per_formula_unit": 0.0, "band_gap_with_spin_orbit_eV": 1.23, "dimensions_of_bonding": 3, "is_polar": false, "nearest_neighbours_Å": {"Pu–O": 1.81, "Cs–O": 2.97}, "neighbours": {"Cs": "9 O at 2.97 to 3.40 Å [1 more O at 3.62 Å]", "Pu": "6 O (2 at 1.81 and 4 at 2.18 to 2.29 Å, the nearest two 179° apart) [PuO₆ octahedron, uneven bonds, angles 77 to 103°]", "O1": "2 Pu at 2.18 Å (180° apart) and 4 Cs at 3.40 Å", "O2": "1 Pu at 1.81 Å and 4 Cs (2 at 3.30 and 2 at 3.31 Å)", "O3": "1 Pu at 1.81 Å and 3 Cs (1 at 2.97 and 2 at 3.07 Å)", "O4": "3 Pu (2 at 2.26 and 1 at 2.29 Å)"}, "shortest_distances_of_other_pairs_Å": {"Pu–Pu": 3.56, "Cs–Cs": 3.71, "Cs–Pu": 3.98}, "lowest_mixture_of_other_formulas": [{"formula": "CsPuO4", "space_group": "P2_1/c", "share_of_atoms": 0.545, "formation_energy_eV_per_atom": -2.352, "structure_is_by_analogy": true}, {"formula": "Cs2PuO4", "space_group": "I4/mmm", "share_of_atoms": 0.318, "formation_energy_eV_per_atom": -2.437, "structure_is_from": "the Materials Project"}, {"formula": "PuO2", "space_group": "Fm-3m", "share_of_atoms": 0.136, "formation_energy_eV_per_atom": -3.613, "structure_is_from": "the Materials Project"}], "energy_above_that_mixture_meV_per_atom": -11}, "notes_on_the_results": {"notes": ["Through its 6 O, Pu shares edges with 2 Pu, and corners with 3 Pu (Pu–O–Pu 154 to 180°). That count leaves out Cs.", "The relaxed crystal is itself among the listed phases, one built by analogy with a form of Cs₂U₂O₇.", "An order of the f orbitals strains the crystal by up to 0.4% and shifts atoms by up to 0.03 Å, which is averaged out in the structure that is given.", "Occupations of the f shells' natural orbitals, out of 1 for each spin, with U = 1 eV on Pu: Pu, majority 0.99, 0.97, 0.64, 0.33, 0.32, 0.19, 0.14 and minority 0.54, 0.24, 0.23, 0.12, 0.11, 0.07, 0.01. These 5f orbitals are found without spin–orbit coupling, which would mix them, so the real states are combinations of them.", "The electrons with a U may settle in several states, and this is the lowest that a search found in this cell. The orbitals with a U have less symmetry than the starting structure, and the atoms were free to follow."]}, "run_times": {"relaxation_and_ground_state": ["The learned potential PET-OMat, first guess at the structure, which DFT may not use (11 atoms): 10 s on 4 vCPUs (Intel Xeon).", "r²SCAN+U single point, 17 runs: from 17 s (11 atoms, 36 k-points, light settings) to 2.6 min (11 atoms, 48 k-points, spin-polarised) on 4 vCPUs, summing to 14 min.", "r²SCAN+U single point, 15 runs (spin-polarised): from 6 s (22 atoms, 18 k-points, light settings) to 49 s (11 atoms, 48 k-points) on 16 vCPUs, summing to 3.7 min.", "r²SCAN+U search for the lowest filling of the orbitals, 3 runs (spin-polarised, light settings): from 28 s (22 atoms, 6 k-points) to 3.5 min (11 atoms, 16 k-points) on 4 vCPUs, summing to 5.0 min.", "r²SCAN+U relaxation, 6 runs (spin-polarised): from 69 s (11 atoms, 48 k-points, 4 steps) to 3.9 min (11 atoms, 240 k-points, 2 steps) on 16 vCPUs, summing to 14 min.", "r²SCAN+U single point with band energies, 3 runs (22 atoms, spin-polarised): from 19 s (18 k-points, bands at 14 k-points) to 68 s (120 k-points, bands at 102 k-points) on 16 vCPUs (AMD EPYC), summing to 2.3 min.", "r²SCAN+U+SOC single point with band energies, 2 runs (22 atoms, 18 k-points): 3.4 min (bands at 14 k-points) and 48 min (with a search for the band edges over many further k-points) on 16 vCPUs (AMD EPYC).", "Together these used 20 vCPU-hours."]}}